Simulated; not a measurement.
{"formula": "Li3Y(BO3)2", "space_group": "P2_1/c", "property": "elastic stiffness", "method": {"name": "r²SCAN, from the stresses under strains of about 1% with the atoms relaxed, at 0 K", "program": "dft", "known_error": "In our tests of r²SCAN on semiconductors and insulators without moments, the bulk modulus was typically 6% from the measured one (167 crystals), and the shear modulus 4%, mostly too high (57)."}, "notes": ["The constants are the independent ones, in Voigt's notation, with x along a and y in the plane of a and b.", "The first three moduli are a polycrystal's, as Hill's means of Reuss's and Voigt's bounds, and they give the sound speeds and the Debye temperature. The hydrostatic bulk modulus is a single crystal's, in the limit of zero pressure. The minimum conductivity is Cahill's estimate of what vibrations alone would carry in the same solid fully disordered, at high temperature, and isn't the crystal's.", "An elastically stable crystal can still have unstable vibrations.", "The remaining notes are on the crystal's structure and ground state.", "The gap in r²SCAN is typically 20 to 30% too narrow, by our tests."], "structure": {"cell": {"a": 8.618, "b": 6.38, "c": 9.989, "beta": 116.78}, "sites": [["Li", "4e", 0.1027, 0.2452, 0.4791], ["Li", "4e", 0.2065, 0.56, 0.1666], ["Li", "4e", 0.3356, 0.7209, 0.5403], ["Y", "4e", 0.3186, 0.0268, 0.3008], ["B", "4e", 0.0401, 0.6621, 0.8208], ["B", "4e", 0.4457, 0.1708, 0.1075], ["O", "4e", 0.0927, 0.7084, 0.7119], ["O", "4e", 0.121, 0.2107, 0.6921], ["O", "4e", 0.1629, 0.5573, 0.9467], ["O", "4e", 0.2941, 0.0612, 0.0604], ["O", "4e", 0.4431, 0.6781, 0.2405], ["O", "4e", 0.4889, 0.2123, 0.5142]], "relaxed_in": "r²SCAN", "starting_structure": "a calculated one from the Materials Cloud three-dimensional crystals database, as copied in the data set Massive Atomic Diversity"}, "values": {"bulk_modulus_GPa": 88.7, "shear_modulus_GPa": 44.9, "young_modulus_GPa": 115, "poisson_ratio": 0.28, "elastically_stable": true, "elastic_constants_GPa": {"C11": 170, "C12": 78.9, "C13": 53.5, "C22": 116, "C23": 51.2, "C33": 158, "C44": 45.4, "C55": 54.6, "C66": 44.3, "C15": -7.8, "C25": -1.5, "C35": -4.7, "C46": -0.7}, "density_g_per_cm3": 3.08, "hydrostatic_bulk_modulus_GPa": 87.1, "bulk_modulus_bounds_GPa": [87.1, 90.2], "shear_modulus_bounds_GPa": [43.5, 46.3], "universal_anisotropy_index": 0.36, "bulk_over_shear_modulus": 1.98, "young_moduli_along_x_y_z_GPa": [113, 74.8, 132], "linear_compressibilities_along_x_y_z_per_TPa": [2.19, 5.42, 3.85], "longitudinal_sound_speed_km_per_s": 6.94, "transverse_sound_speed_km_per_s": 3.82, "mean_sound_speed_km_per_s": 4.25, "debye_temperature_K": 584, "minimum_lattice_thermal_conductivity_W_per_m_K": 1.7}, "ground_state": {"method": "r²SCAN", "program": "dft", "energy_above_hull_meV_per_atom": 0, "magnetic_order": "none"}, "run_times": {"this_property": ["r²SCAN relaxation in a fixed cell for the elastic constants, 9 runs (48 atoms, 48 k-points): from 26 s (6 steps) to 45 s (5 steps) on 16 vCPUs, summing to 5.2 min."]}}